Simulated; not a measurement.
{"step": "CH3CH2CHCH2* → CH3CHCHCH2* + H*", "face": "Ru(10-15)", "about": "Part of a network of reactions for the thermal atomic layer deposition of Ru on itself. The slab was cut from the crystal at rev-vdW-DF2's lattice (a = 2.711, c = 4.276 Å), and is 7.2 Å thick, with its lowest 50% of atoms held. It has narrow (0001) terraces, between steps of both close-packed sorts. In rev-vdW-DF2's tests of this slab with Cl, CO and an adatom, a finer k-mesh than the energies' moved an energy of adsorption by up to 0.01 eV (0.6%), a wider cell (where the site was the same) by 0.01 eV (0.6%), and more held layers by 0.13 eV (7.0%), where the percentages are of those energies' mean size.", "method": "Plane-wave PAW DFT in our DFT code. rev-vdW-DF2 made the structures and vibrations, from starts that learned potentials proposed, and r²SCAN+rVV10, optB88-vdW and RPBE are single points on those structures. optB88-vdW is close kin to rev-vdW-DF2, so their agreement shows little, and RPBE has no dispersion, so it binds large fragments too weakly. A star marks what is adsorbed. Each fragment is alone in its cell on a clean face, where a film that grows is crowded and rough. Energies are electronic, with no zero-point energy unless they say so. The slab is Ru80, with its lowest 40 atoms held, in a cell of 1.35 nm² by 25 Å, with a dipole correction. Its k-mesh is 2×2 shifted for structures and 3×3 for energies, which are extrapolated from a Gaussian smearing of 0.2 eV. Each energy had a search for lower electronic states. rev-vdW-DF2's also tested for a magnet, and the other methods have spin only where it found one. Wavenumbers are with the slab held still, so by the reduced mass the stretch of a bond to one of its atoms is too low, by up to about half where that atom is much the lighter. Reactants and products are each at their lowest found, and apart, from runs that aren't among those timed here. Free molecules and solids were relaxed in rev-vdW-DF2 too, in cells and meshes of their own, and each method has one cutoff for them and the slab. Atoms count as bonded within 1.22 times the sum of their covalent radii plus 0.1 Å, and hollows of different stacking aren't told apart.", "search": "The learned potential PET-MAD began 18 scans and 40 guesses with the bonds half made, and refined the lowest, which it also tried at 24 other places. Another learned potential climbed from 32 copies of the lowest tops. DFT tried 4 of the lowest paths, and a lower one may exist. Moves between sites and conformers are taken to be faster than the step. One calculator jumped between all these structures, which is the likely cause of any warning on its trajectory's energy.", "known_errors": ["Against 15 barriers of small molecules on Ru, Rh, Ir and NiAl, derived from measurements (three are those of functionals that match molecular beams, one of them RPBE), the mean absolute error was 0.41 eV (46% of the mean size) in rev-vdW-DF2, 0.50 (55%) in r²SCAN+rVV10, 0.35 (39%) in optB88-vdW and 0.16 (18%) in RPBE. On average rev-vdW-DF2 put the 7 from the gas 0.56 eV (77%) too low, the 5 splittings on the surface 0.29 eV (31%) too low and the 3 recombinations 0.28 eV (22%) too high. In rev-vdW-DF2, 29 differences between them of over 0.2 eV (0.87 on average) were 58% off, and 86% had the right sign. So rev-vdW-DF2 missed our pass mark (0.2 eV and 25%, with differences under 50% off and 85% right in sign). RPBE met it. Trends between faces are barely tested. No measured case had a halogen, a precursor or a large ligand, or was on Mo or a silicide.", "A random 162 steps were searched again on PET-MAD alone, about three times as hard and from another seed. In rev-vdW-DF2 its top was over 0.1 eV lower (about 14% of a typical barrier) in 24, and that much higher in 11. Only 10 of the lower ones were converged saddles that lead to the products, and those were at most 0.5 eV lower.", "As a test of the program alone, VASP made r²SCAN+rVV10 single points on the same structures for 1099 steps of smaller fragments without spin. Its barriers differed from our DFT code's by a mean 0.004 eV (0.6% of their mean size), and by at most 0.03."], "outcome": "The top is a saddle that was converged on DFT's forces, with a negative curvature along its mode. DFT relaxations from its two sides gave the structures before and after it. Those could stop at 0.05 eV/Å, so either may be a shelf and no true minimum.", "top_above_the_reactants_eV": {"rev-vdW-DF2": 0.17, "r²SCAN+rVV10": 0.21, "optB88-vdW": 0.19, "RPBE": 0.17, "range": "0.04 eV, 22% of their mean size (0.04 eV without RPBE)"}, "top_above_the_free_molecule_eV": {"rev-vdW-DF2": -1.82, "r²SCAN+rVV10": -2.14, "optB88-vdW": -1.73, "RPBE": -0.72, "range": "1.42 eV, 89% of their mean size (0.41 eV without RPBE)", "signs": "agree"}, "reaction_energy_eV": {"rev-vdW-DF2": -0.57, "r²SCAN+rVV10": -0.61, "optB88-vdW": -0.57, "RPBE": -0.52, "range": "0.09 eV, 16% of their mean size (0.04 eV without RPBE)", "signs": "agree"}, "rates": {"about": "By transition-state theory, at kT/h over the highest in free energy of the top and the two sides, with no tunnelling, diffusion or count of equivalent paths. Where two fragments meet, a constant is per site, and is to be multiplied by both coverages. The adsorbate's atoms vibrate harmonically on a rigid slab, with imaginary modes and those under 50 cm⁻¹ raised to that, which understates the entropy of what is loosely bound.", "°C": [200, 300, 400], "forward": {"rev-vdW-DF2_zero_point_change_to_the_top_eV": -0.11, "rev-vdW-DF2_prefactor_over_the_top_at_300_°C_per_s": "1.7e+13", "log10_rate_constant_per_s": {"rev-vdW-DF2": [12.5, 12.7, 12.8], "r²SCAN+rVV10": [12.2, 12.4, 12.6], "optB88-vdW": [12.3, 12.5, 12.7], "RPBE": [12.6, 12.7, 12.9], "range": [0.4, 0.3, 0.3], "range_without_RPBE": [0.3, 0.3, 0.2]}}, "backward": {"rev-vdW-DF2_zero_point_change_to_the_top_eV": 0.01, "rev-vdW-DF2_prefactor_over_the_top_at_300_°C_per_s": "1.0e+13", "log10_rate_constant_per_s": {"rev-vdW-DF2": [5.0, 6.4, 7.4], "r²SCAN+rVV10": [4.2, 5.8, 6.9], "optB88-vdW": [4.7, 6.2, 7.2], "RPBE": [5.6, 6.9, 7.8], "range": [1.4, 1.1, 0.9], "range_without_RPBE": [0.8, 0.6, 0.5]}}, "from_the_gas": {"about": "Of an ideal gas that is trapped at every collision, and then either leaves or takes this step, on 15 sites a nm².", "collisions_per_site_and_s_at_10_Pa": [11000.0, 9800.0, 9000.0], "log10_chance_per_collision": {"rev-vdW-DF2": [0.0, 0.0, 0.0], "r²SCAN+rVV10": [0.0, 0.0, 0.0], "optB88-vdW": [0.0, 0.0, 0.0], "RPBE": [0.0, 0.0, 0.0], "range": [0.0, 0.0, 0.0], "range_without_RPBE": [0.0, 0.0, 0.0]}}}, "in_rev-vdW-DF2": {"apart": {"CH3CH2CHCH2*": "C to 2 Ru; C to 1 Ru; H to 1 Ru", "CH3CHCHCH2*": "C to 1 Ru (×2); C to 2 Ru", "H*": "H to 2 Ru"}, "along_the_path": {"before": {"eV_against_the_top_on_the_structures_mesh": -0.1, "parting_C6–H8_Å": 1.2, "bonded": "C to 1 Ru (×3); H to 1 Ru"}, "top": {"eV_against_the_top_on_the_structures_mesh": 0.0, "parting_C6–H8_Å": 1.5, "bonded": "C to 1 Ru (×3); H to 1 Ru"}, "after": {"eV_against_the_top_on_the_structures_mesh": -0.55, "parting_C6–H8_Å": 2.6, "bonded": "C to 1 Ru (×2); C to 2 Ru; H to 3 Ru"}}, "at_the_top": {"bonds_to_the_slab_Å": {"C1–Ru(s)": [2.1], "C4–Ru(s)": [2.29], "C6–Ru(s)": [2.29], "H8–Ru(s)": [1.7]}, "own_bonds_Å": {"C1–C4": 1.46, "C4–C6": 1.45, "C6–C9": 1.52}, "bader_charge_e": -0.23, "bader_charges_e": {"C1": -0.18, "C4": -0.12, "C6": -0.07, "C9": 0.03}, "work_function_eV": {"clean": 4.87, "with_it": 4.38}, "d_band_centre_of_the_bonded_atoms_when_clean_eV": -1.32, "largest_move_of_a_slab_atom_Å": 0.09, "wavenumbers_cm-1": "769i 42 71 91 122 229 288 313 427 441 500 578 604 839 862 908 975 1003 1049 1097 1145 1192 1269 1360 1376 1407 1434 1437 1780 2926 2961 2983 2990 3008 3016 3039", "structure_Å": "C1 0.00 0.00 1.88; H2 0.88 -0.10 2.52; H3 -0.75 -0.78 2.04; C4 -0.53 1.35 1.72; H5 -1.61 1.42 1.53; C6 0.11 2.55 2.22; H7 1.05 2.37 2.75; H8 0.75 3.50 1.25; C9 -0.80 3.58 2.88; H10 -1.71 3.74 2.28; H11 -1.11 3.21 3.87; H12 -0.30 4.54 3.02; Ru(s) 0.69 -0.17 -0.10; Ru(s) 0.31 2.52 -0.06"}}, "notes": ["No barrier was sought between the gas and its adsorbed state."], "run_times": ["a search for a fragment's poses with the learned potential PET-MAD (92 atoms): 612 s on 16 vCPUs (AMD EPYC).", "a search for a step's saddles with the learned potential PET-MAD (92 atoms): 1,902 s on 16 vCPUs (Intel Xeon).", "rev-vdW-DF2 search for a saddle and its ends in our DFT code, with the learned potential PET-MAD choosing the steps, 2 runs (92 atoms): 509 to 1,097 s each on 16 vCPUs (AMD EPYC).", "rev-vdW-DF2 relaxation of a slab in our DFT code (80 atoms): 45 s on 16 vCPUs (AMD EPYC).", "rev-vdW-DF2 single point on a slab in our DFT code, with a search for lower electronic states, 3 runs (80 to 92 atoms): 31 to 590 s each on 16 vCPUs (AMD EPYC, Intel Xeon).", "r²SCAN+rVV10 single point on a slab in our DFT code, with a search for lower electronic states, 2 runs (80 to 92 atoms): 170 to 236 s each on 16 vCPUs (AMD EPYC).", "optB88-vdW single point on a slab in our DFT code, with a search for lower electronic states, 2 runs (80 to 92 atoms): 45 to 112 s each on 16 vCPUs (AMD EPYC, Intel Xeon).", "RPBE single point on a slab in our DFT code, with a search for lower electronic states, 2 runs (80 to 92 atoms): 39 to 156 s each on 16 vCPUs (AMD EPYC, Intel Xeon).", "searches for saddles and their ends with a learned potential, and not DFT (92 atoms): 13 s on one shared H100.", "rev-vdW-DF2 force constants of an adsorbate by finite differences in our DFT code, 2 runs (92 atoms): 718 to 1,140 s each on 16 vCPUs (AMD EPYC)."]}